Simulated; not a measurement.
{"material": "amorphous Ge₃₈Se₅₄S₈", "nominal_atomic_percent": {"Ge": 38.0, "S": 8.0, "Se": 54.0}, "how_its_cells_were_made": "A learned potential (a NEP) cooled 6 melts of about 100 atoms (starting temperature 1200 K) at 0.7 K/ps, under 0.3 GPa, and another, PET-MAD, annealed them. VASP, in r²SCAN+rVV10 without spin, then relaxed each glass's atoms and volume at 0 K. The melts were cooled under a load, which was chosen to bring six trial glasses near their measured densities. So fast a quench leaves more disorder than a real glass has, and the composition may really crystallise or unmix.", "cell": "Number 6 of 6. One cell's values scatter about the glass's.", "atoms_in_the_cell": {"Ge": 38, "S": 8, "Se": 54}, "structure": {"method": "A learned potential's quench, last relaxed in r²SCAN+rVV10 by our DFT code.", "cubic_cell_side_angstrom": 14.099, "positions_angstrom": {"Ge": [[5.47, 4.93, 11.23], [8.47, 2.89, 13.15], [6.97, 8.19, 9.39], [0.18, 10.01, 6.77], [9.63, 2.0, 6.3], [4.45, 10.06, 6.24], [12.13, 13.22, 12.77], [10.06, 5.74, 13.54], [8.81, 13.34, 13.69], [2.31, 4.34, 2.69], [6.47, 13.62, 7.9], [12.12, 8.08, 4.73], [13.54, 4.02, 9.17], [0.63, 0.94, 2.71], [3.96, 7.64, 3.29], [6.06, 4.58, 3.67], [5.46, 9.6, 13.37], [12.84, 10.76, 9.97], [7.71, 1.86, 9.35], [2.53, 4.14, 10.75], [8.12, 3.29, 4.73], [12.42, 3.02, 12.25], [1.66, 13.49, 13.67], [11.82, 7.46, 1.27], [1.57, 7.0, 0.4], [6.52, 6.92, 12.46], [1.69, 1.71, 8.1], [5.36, 6.63, 6.28], [8.11, 0.81, 2.43], [0.17, 9.64, 12.78], [1.48, 13.42, 6.22], [3.95, 11.5, 0.12], [11.4, 4.76, 5.8], [5.78, 10.91, 2.88], [7.46, 13.2, 5.62], [12.35, 7.7, 8.26], [11.95, 12.86, 2.61], [6.01, 10.96, 10.11]], "S": [[2.19, 0.96, 1.11], [3.65, 7.93, 6.84], [1.74, 7.89, 12.49], [8.26, 7.46, 11.04], [12.69, 0.89, 1.9], [3.11, 0.8, 6.58], [12.66, 2.21, 9.98], [11.82, 2.6, 5.85]], "Se": [[9.34, 12.92, 2.08], [6.8, 11.43, 12.27], [3.7, 13.22, 12.54], [7.78, 10.3, 8.62], [12.53, 11.3, 7.67], [11.81, 8.59, 10.34], [9.61, 2.9, 8.57], [1.06, 12.97, 3.96], [1.47, 11.31, 0.56], [4.8, 12.82, 2.0], [3.72, 4.25, 12.76], [9.77, 13.68, 5.93], [0.96, 2.88, 4.04], [11.19, 12.22, 10.83], [1.02, 3.88, 7.41], [14.06, 0.1, 7.85], [0.4, 5.28, 10.93], [8.22, 13.64, 9.51], [4.42, 3.5, 2.14], [13.85, 9.72, 4.49], [11.5, 5.11, 1.22], [2.57, 1.79, 10.29], [10.76, 8.39, 6.63], [4.81, 8.86, 10.16], [10.65, 1.0, 12.98], [1.01, 4.72, 0.71], [0.94, 10.81, 10.69], [3.88, 7.47, 0.96], [6.01, 1.85, 7.72], [7.09, 6.38, 7.9], [6.41, 0.65, 4.15], [10.48, 8.07, 13.5], [2.2, 6.3, 4.12], [4.77, 4.43, 5.78], [7.34, 10.98, 4.72], [7.74, 5.31, 14.07], [9.44, 2.68, 2.74], [4.04, 5.22, 9.31], [6.66, 2.59, 11.38], [10.64, 8.6, 2.97], [10.45, 4.49, 11.57], [7.03, 0.97, 0.29], [0.54, 7.9, 7.77], [9.26, 5.41, 5.23], [3.58, 9.97, 3.75], [13.09, 5.9, 4.62], [6.85, 9.51, 1.35], [12.04, 11.62, 0.39], [14.02, 8.28, 1.61], [0.06, 0.16, 12.13], [2.2, 11.22, 7.15], [4.64, 12.57, 8.99], [6.22, 7.48, 4.19], [11.67, 5.39, 8.3]]}}, "density": {"method": "The volume that VASP's r²SCAN+rVV10 gave after the learned potential's quench.", "known_error": "It was about 4% under the measured density in 32 chalcogenide glasses and films.", "g_per_cm3": 4.31}, "thermal_conductivity": {"method": "Calculated by the harmonic theory of Allen and Feldman, in r²SCAN+rVV10 without spin, by our plane-wave PAW DFT code. That relaxed the cell's atoms again at its volume, to 0.003 eV/Å, and found its force constants by perturbation theory, at 300 eV and Γ. They were interpolated to 4×4×4 wavevectors, with the long-ranged forces of the Born charges. A mode's diffusivity sums its couplings to the others by the heat flux, and we gave that sum's delta function a Gaussian's standard deviation of 0.44 meV, which is four spacings of the lower half of the modes. The modes have Bose–Einstein statistics, and the structure is frozen at every temperature. Anharmonicity, the long free paths of sound waves, any electrons' heat and a film's interfaces are left out.", "known_error": "It usually reads low, and it failed its check on changes. For about 35 chalcogenide glasses and films at room temperature, it gave a median of about 0.75 of the measured value, and 0.6 to 1.15 for eight in ten. Most bulk selenides read about 0.7, as did Ge₂Sb₂Te₅, the best-measured film, while one laboratory's films and two Te-rich glasses mostly read high. It followed the changes among bulk Ge–Ga–Se glasses, but among like tellurides it did worse than assuming none. Other temperatures are unchecked, and many such glasses soften or crystallise below 600 K.", "cautions": ["Some of these results are doubtful; see the notes after them."], "at_300_k_w_per_m_k": 0.193, "along_x_y_and_z_at_300_k_w_per_m_k": [0.154, 0.205, 0.219], "by_temperature_w_per_m_k": {"100 K": 0.169, "150 K": 0.182, "200 K": 0.188, "250 K": 0.191, "300 K": 0.193, "400 K": 0.194, "500 K": 0.195, "600 K": 0.196}, "notes_on_the_results": {"cautions": ["In this cell, some interpolated modes away from Γ are imaginary, and are left out."]}}, "dielectric_response": {"method": "Perturbation theory in r²SCAN+rVV10 by our DFT code, on one shifted k-point, with the ions' part from the harmonic modes at Γ. One soft mode can dominate that part in a cell.", "known_error": "These weren't checked against measurements, and defect levels in a quenched cell's gap can inflate them. In 99 chalcogenide cells the electronic constant was a median 6% above that of a method in VASP, and the static one 9%. In this cell, the program warned that the k-points may be too few for this response.", "electronic_dielectric_constant": 7.7, "static_dielectric_constant": 13.5, "mean_born_charges_e": {"Ge": 2.41, "S": -1.71, "Se": -1.44}}, "run_times": ["r²SCAN+rVV10 relaxation, perturbation theory with a field and Allen–Feldman sums in our DFT code (100 atoms): 963 s on 16 vCPUs (AMD EPYC)."]}